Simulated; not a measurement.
{"formula": "Ca3GeSe4", "space_group": "Pmm2", "property": "spin–orbit splittings at the band edges", "method": {"name": "r²SCAN with spin–orbit coupling", "program": "dft", "known_error": "In our tests on 11 semiconductors with no atom heavier than tellurium, r²SCAN's split-off energies were typically 5% under the measured ones (in Carrier and Wei, arXiv:cond-mat/0403409), while its gaps are usually too narrow, and its spin splittings have had only one test against measurement (Sakano et al., arXiv:1205.3005)."}, "notes": ["The bands, and so the gap, were made self-consistent with spin–orbit coupling, with no atom moved.", "Coordinates of k are in the reciprocal axes of the conventional cell.", "The remaining notes are on the crystal's structure and ground state.", "The gap in r²SCAN+rVV10 is typically 20 to 30% too narrow, by our tests."], "structure": {"cell": {"a": 4.109, "b": 11.747, "c": 4.18}, "sites": [["Ca", "1a", 0, 0, 0], ["Ca", "2h", 0.5, 0.2519, 0.4945], ["Ge", "1b", 0, 0.5, 0.0365], ["Se", "1c", 0.5, 0, 0.4998], ["Se", "1d", 0.5, 0.5, 0.4382], ["Se", "2g", 0, 0.2538, 0.9961]], "relaxed_in": "r²SCAN+rVV10", "starting_structure": "a calculated one from the Open Quantum Materials Database"}, "values": {"r²SCAN_gap_without_the_coupling_eV": 1.27, "r²SCAN_gap_with_the_coupling_eV": 1.2, "valence_top_at": "near k = (0.04, 0, 0.5)", "conduction_bottom_at": "near k = (0.04, 0, 0.5)", "valence_spin_splitting_meV": 73, "valence_spin_splitting_coefficient_α_eV_Å": 0.73, "conduction_spin_splitting_meV": 72, "conduction_spin_splitting_coefficient_α_eV_Å": 0.75}, "ground_state": {"method": "r²SCAN+rVV10", "program": "dft", "energy_above_hull_meV_per_atom": 36, "magnetic_order": "none"}, "notes_on_the_results": {"notes": ["Without the coupling, neither edge is a threefold level that lies clear of the other bands, so no split-off energy is given.", "Spins at the valence edge: the band's two branches lie 73 meV apart. The edge lies 0.056 Å⁻¹ from the zone-boundary point k = (0, 0, 0.5), where time reversal makes them meet, and 34 meV higher than the band there. Near that point they part by 2αk, with a linear coefficient α of 0.73 eV Å along [1 0 0] and next to nothing across it. The spins keep mostly to one axis, along [0 1 0]. Their component along it makes up 100% of their squared length, with each direction of k weighted by its splitting squared. Rashba's pattern makes up 50% of the spins' squared length, with the same weights.", "Spins at the conduction edge: the band's two branches lie 72 meV apart. The edge lies 0.056 Å⁻¹ from the zone-boundary point k = (0, 0, 0.5), where time reversal makes them meet, and 36 meV lower than the band there. Near that point they part by 2αk, with a linear coefficient α of 0.75 eV Å along [1 0 0] and next to nothing across it. The spins keep mostly to one axis, along [0 1 0]. Their component along it makes up 100% of their squared length, with each direction of k weighted by its splitting squared. Rashba's pattern makes up 50% of the spins' squared length, with the same weights.", "The remaining notes are on the crystal's structure and ground state.", "The crystal's relaxation began in space group Pm with 8 atoms in the primitive cell, and ended within 0.03 Å of the higher symmetry of space group Pmm2."]}, "run_times": {"this_property": ["r²SCAN single point, 2 runs (8 atoms): 7 s (50 k-points) and 14 s (196 k-points) on 4 vCPUs (AMD EPYC).", "r²SCAN single point with band energies, 4 runs (8 atoms, 50 k-points): from 10 s (bands at 14 k-points) to 23 s (bands at 91 k-points) on 4 vCPUs (AMD EPYC), summing to 62 s.", "r²SCAN+SOC single point with band energies (8 atoms, 50 k-points, with a search for the band edges over many further k-points): 45 s on 16 vCPUs (AMD EPYC).", "Together these used 18 vCPU-minutes."]}}